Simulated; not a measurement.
{"formula": "HoAu2In", "space_group": "Fm-3m", "property": "orbital make-up of the electronic states", "method": {"name": "r²SCAN, with Löwdin's projections of the states", "program": "our DFT code", "known_error": "In our tests on 61 crystals, our DFT code and VASP agreed within 0.05 eV on a centre and 1 point on a share nine times in ten, but another choice of orbitals often changes a share by 10 to 60% of itself, and typically moves a centre by 0.1 eV, or by 0.3 for an early metal's d and 0.7 for a metal's p."}, "notes": ["Our DFT code projects the states on free atoms' orbitals, made orthogonal by Löwdin's method, and our own script averages over energy, so counts and shares are approximate.", "A shell's centre is the mean energy of the middle 80% of its filled states, over all its element's atoms, and its marks are the means around their 10% and 90% points. Its count includes its share of the bonds, so a formally empty shell has one too.", "Energies are from the Fermi level, and states are counted down to −12 eV, or −17 for Ho 5d, In 5s and In 5p. A shell may have gaps between its marks, so its centre is a mean and needn't be a level. Weight in a distant band can pull a mark far out, and the centre too.", "Densities of states are of both spins, and are converged to about 5%, except beside narrow peaks and in dips. Those at the Fermi level are averaged over about 0.1 eV, so beside a steep edge they take in its tail.", "The rest of the states lies in shells that aren't named, such as most elements' outer s, or in no orbital, as between the atoms. Most metals' empty p shells aren't projected on, so their neighbours' counts and shares take in part of that weight.", "The d shell of Ho is wide enough to take in part of the neighbours' states, so its weight in the filled states and at the Fermi level can be too high.", "These states are calculated without spin–orbit coupling, which would split Au 5d and In 5p.", "The remaining notes are on the crystal's structure and ground state.", "Ho is calculated as trivalent, with its 4f electrons held in the core, so their moment and levels are left out. Its PAW file is pslibrary's, regenerated with an added f projector that was set by agreement with VASP.", "The ground state's values with spin–orbit coupling are our DFT code's without it, plus the changes that VASP finds in r²SCAN, since our DFT code can't add it with our PAW files that hold 4f electrons in the core."], "values": {"filled_shells": {"Ho 5d": {"electrons_per_atom": 2.3, "centre_eV": -3.06, "lower_mark_eV": -6.5, "upper_mark_eV": -0.3}, "Au 5d": {"electrons_per_atom": 9.6, "centre_eV": -4.91, "lower_mark_eV": -5.8, "upper_mark_eV": -3.7}, "In 5s": {"electrons_per_atom": 1.2, "centre_eV": -6.0, "lower_mark_eV": -8.4, "upper_mark_eV": -1.6}, "In 5p": {"electrons_per_atom": 2.5, "centre_eV": -3.2, "lower_mark_eV": -6.4, "upper_mark_eV": -0.4}}, "states_at_the_fermi_level_per_eV_per_atom": 0.38, "mean_states_per_eV_per_atom_in_ranges_from_the_fermi_level": {"−1.5 to 0 eV": 0.41, "−0.3 to 0 eV": 0.46, "0 to 0.3 eV": 0.31, "0 to 1.5 eV": 0.32}, "shares_at_the_fermi_level_percent": {"Ho 5d": 43, "In 5p": 29, "Au 5d": 11, "In 5s": 2, "the rest": 14}, "states_at_the_fermi_level_per_eV_per_atom_of_its_element": {"Ho 5d": 0.66, "Au 5d": 0.085, "In 5s": 0.036, "In 5p": 0.45}}, "structure": {"cell": {"a": 6.913}, "sites": [["Ho", "4a", 0, 0, 0], ["Au", "8c", 0.25, 0.25, 0.25], ["In", "4b", 0.5, 0.5, 0.5]], "relaxed_in": "r²SCAN", "starting_structure": "a measured one from the Crystallography Open Database"}, "ground_state": {"method": "r²SCAN", "program": "our DFT code", "energy_above_hull_meV_per_atom": 0, "magnetic_order_without_4f_moments": "none"}, "notes_on_the_results": {"notes": ["Within 1.5 eV of the Fermi level the density of states, per eV and atom and averaged over about 0.1 eV, is highest (0.54) at +1.30 eV. It stays above half of that from +0.93 to +1.48 eV. Within 1.5 eV of the Fermi level it is lowest (0.23) at +0.65 eV."]}, "run_times": {"this_property": ["Our DFT code, r²SCAN single point with density of states (4 atoms, 9×9×9 k-mesh, 17×17×17 k-mesh for the density of states): 16 s on 4 vCPUs (AMD EPYC)."]}}